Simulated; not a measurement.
{"formula": "Rb2AgYF6", "space_group": "P2_1/c", "property": "refractive index and optical absorption", "method": {"name": "r²SCAN by independent particles, moved to HSE06's gap, without excitons, local fields, phonons or spin–orbit coupling", "program": "dft", "known_error": "In our tests on 54 crystals with direct gaps over 1.2 eV, it missed the refractive index measured below the gap by 3% on average, while Abbe numbers were about a quarter too high, and absorption near the edge was often only half the measured."}, "notes": ["The onsets rest on HSE06's gap, which is too narrow in such halides, and leave out excitons, which lower a real edge and so take back part of that error. In our tests on five, that gap lay from 1.5 eV under the measured edge of absorption to 0.3 above it.", "The remaining notes are on the crystal's structure and ground state.", "r²SCAN puts Cu's and Ag's filled d levels too high, so such a compound's gap is typically 1 to 2 eV too narrow, and can close."], "caution": "Some of these results are doubtful; see the notes after them.", "values": {"refractive_index_at_long_wavelengths": 1.48, "electronic_permittivity": 2.19, "refractive_index_at_589_nm": 1.49, "birefringence_at_long_wavelengths": 0.001, "birefringence_at_589_nm": 0.001, "abbe_number": 81, "onset_of_direct_absorption_at_1_per_μm_eV": 6.27, "onset_above_band_gap_eV": 1.19, "onset_of_direct_absorption_at_10_per_μm_eV": 8.06, "direct_absorption_at_589_nm_per_μm": 0, "efficiency_of_an_ideal_solar_cell_0.5_μm_thick_by_direct_absorption_percent": 0.0}, "structure": {"cell": {"a": 6.391, "b": 6.427, "c": 11.026, "beta": 125.18}, "sites": [["Rb", "4e", 0.2419, 0.0332, 0.7491], ["Ag", "2a", 0, 0, 0], ["Y", "2d", 0.5, 0, 0.5], ["F", "4e", 0.1968, 0.199, 0.4664], ["F", "4e", 0.2658, 0.7301, 0.462], ["F", "4e", 0.3338, 0.02, 0.2649]], "relaxed_in": "r²SCAN", "starting_structure": "a calculated one from the Open Quantum Materials Database"}, "ground_state": {"method": "r²SCAN", "program": "dft", "energy_above_hull_meV_per_atom": 39, "magnetic_order": "none"}, "notes_on_the_results": {"notes": ["Every transition is moved up by 1.49 eV, which makes the least direct gap 5.25 eV, as in HSE06. The band gap in HSE06 is 5.07 eV, and without phonons nothing is absorbed between the two.", "The transition across r²SCAN's least direct gap, at Γ, is forbidden or nearly so: its Kane energy 2|p|²/m is under 0.01 eV. The first transition at that point whose mean Kane energy is 1 eV or more lies 2.91 eV higher.", "Direct absorption that is under 1 per μm, but can still matter in a thick piece, begins at the least direct gap of 5.25 eV.", "The polarisations' onsets lie close together: their spread, from where one reaches 1 per μm to where all do, is 0.05 eV.", "Up to 12 eV, the mean ε₂, smoothed by 0.1 eV, has peaks of 0.55 at 8.2 eV, 1.6 at 9.5 eV and 3.6 at 11.3 eV.", "Spin–orbit coupling, which is left out, narrows the band gap by 0.07 eV, and may move the onsets by as much."]}, "run_times": {"this_property": ["HSE06 single point with band energies (20 atoms, 18 k-points, bands at 7 k-points): 26 s on 16 vCPUs (Intel Xeon).", "r²SCAN single point with independent-particle optics (20 atoms, 48 k-points, 24-point k-mesh for the optics, 173 bands, k·p interpolation between the k-points): 2.3 min on 4 vCPUs (Intel Xeon).", "r²SCAN single point with independent-particle optics (20 atoms, 48 k-points, 1 k-point for the optics, 50 empty bands): 53 s on 4 vCPUs (Intel Xeon).", "Together these used 20 vCPU-minutes."]}}